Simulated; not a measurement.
{"formula": "GdI2Cl", "space_group": "C2/m", "property": "orbital make-up of the electronic states", "method": {"name": "r²SCAN+rVV10, with Löwdin's projections of the states", "program": "our DFT code", "known_error": "In our tests on 61 crystals, our DFT code and VASP agreed within 0.05 eV on a centre and 1 point on a share nine times in ten, but another choice of orbitals often changes a share by 10 to 60% of itself, and typically moves a centre by 0.1 eV, or by 0.3 for an early metal's d and 0.7 for a metal's p."}, "notes": ["Our DFT code projects the states on free atoms' orbitals, made orthogonal by Löwdin's method, and our own script averages over energy, so counts and shares are approximate.", "A shell's centre is the mean energy of the middle 80% of its filled states, over all its element's atoms, and its marks are the means around their 10% and 90% points. Its count includes its share of the bonds, so a formally empty shell has one too.", "r²SCAN puts Gd's filled 4f states about 3 eV too high, and its empty ones too low.", "Energies are from the valence-band top, and states are counted down to −12 eV, or −17 for Gd 5d, I 5p and Cl 3p. A shell may have gaps between its marks, so its centre is a mean and needn't be a level. Weight in a distant band can pull a mark far out, and the centre too.", "The shares of the highest filled and the lowest empty state are means over any states that are degenerate with them. Those within 0.3 eV can differ, since a flatter band nearby can outweigh that state.", "The rest of the states lies in shells that aren't named, such as most elements' outer s, or in no orbital, as between the atoms. Most metals' empty p shells aren't projected on, so their neighbours' counts and shares take in part of that weight.", "The d shell of Gd is wide enough to take in part of the neighbours' states, so its weight in the filled states can be too high.", "These states are calculated without spin–orbit coupling, which would split Gd 4f and I 5p.", "The remaining notes are on the crystal's structure and ground state.", "The gap of a halide in r²SCAN+rVV10 is typically 25 to 35% too narrow, by our tests.", "With spin–orbit coupling a gap in r²SCAN+rVV10 is usually too narrow, so it needn't be nearer the real one than the gap without.", "r²SCAN+rVV10 can choose the wrong magnetic order, or give one to a crystal that really has none."], "values": {"filled_shells": {"Gd 5d": {"electrons_per_atom": 1.7, "centre_eV": null, "lower_mark_eV": null, "upper_mark_eV": -0.9}, "Gd 4f": {"electrons_per_atom": 7.1, "centre_eV": -4.53, "lower_mark_eV": -4.6, "upper_mark_eV": -4.5}, "I 5p": {"electrons_per_atom": 5.3, "centre_eV": -1.29, "lower_mark_eV": -2.4, "upper_mark_eV": -0.4}, "Cl 3p": {"electrons_per_atom": 5.4, "centre_eV": -2.87, "lower_mark_eV": -3.5, "upper_mark_eV": -1.7}}, "shares_within_0.3_eV_of_the_valence_band_top_percent": {"I 5p": 94, "Gd 5d": 3, "Cl 3p": 1, "Gd 4f": 1, "the rest": 1}, "shares_within_0.3_eV_of_the_conduction_band_bottom_percent": {"Gd 4f": 97, "Gd 5d": 1, "I 5p": 1, "the rest": 1}, "shares_of_the_highest_filled_state_percent": {"I 5p": 93, "Gd 5d": 3, "Cl 3p": 2, "Gd 4f": 2, "the rest": 1}, "shares_of_the_lowest_empty_state_percent": {"Gd 4f": 96, "Gd 5d": 3, "the rest": 1}}, "structure": {"cell": {"a": 7.574, "b": 12.484, "c": 7.29, "beta": 108.85}, "sites": [["Gd", "4g", 0, 0.1612, 0], ["I", "8j", 0.2492, 0.168, 0.745], ["Cl", "4i", 0.1926, 0, 0.2158]], "relaxed_in": "r²SCAN+rVV10", "starting_structure": "a calculated one, made by putting other elements into a structure from the Materials Project or the Crystallography Open Database and relaxing it with the learned potential PET-OMat"}, "ground_state": {"method": "r²SCAN+rVV10", "program": "our DFT code", "energy_above_hull_meV_per_atom": 38, "magnetic_order": "antiferromagnetic"}, "notes_on_the_results": {"notes": ["Part of Gd 5d lies far down, among the s bands, which pull its lower mark down to −11.9 eV, and can pull its centre too, which comes out at −3.12 eV, so neither is given as a value."]}, "run_times": {"this_property": ["Our DFT code, r²SCAN+rVV10 single point with density of states (8 atoms, 4×4×4 k-mesh, 648-point k-mesh for the density of states, spin-polarised): 80 s on 16 vCPUs (AMD EPYC)."]}}